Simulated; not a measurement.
{"formula": "La10Al5Br4", "space_group": "I4/mcm", "property": "optical response and colour of a metal", "method": {"name": "r²SCAN+rVV10", "program": "dft", "known_error": "In our tests on 21 metals, its reflectance near 633 nm missed the measured one by 4 percentage points in the median, but by 19 to 28 in copper, TiN and AuAl₂, and in an earlier test by 38 in VN."}, "notes": ["The spectrum is that of independent particles, without local fields or spin–orbit coupling. The free electrons' damping isn't calculated, but taken as 0.1 eV. The transitions between bands are smeared by 0.1 eV, and their lifetimes, which would smooth peaks and dips, are left out.", "A reflectance is a flat surface's at normal incidence, and the colour is that of its mirror reflection in daylight. They and ε are means over polarisations. The film is free-standing and has that mean ε, and the sunlight is AM1.5G. The sphere is far smaller than the wavelength, and a value for a range is a mean over photon energy.", "These are the figures of the magnetic order that is given, and can change much with that order. The plasma energy and colour can be far off if the moments are false. r²SCAN+rVV10 misplaces the f levels of La, so the transitions from or to them are unreliable.", "The lowest plasmon is taken as the first energy at which ε₁ rises through zero with an ε₂ under 2, or under 5 if that zero is sharp. The strongest peak of energy loss can lie far higher. Over 8 eV ε₁ often grazes zero, so the plasmon can be many eV wide, and another zero could have counted. Its energy hasn't been tested against measurement."], "caution": "The crystal's structure or ground state is in some doubt; see the notes after the results.", "values": {"unscreened_plasma_energy_of_free_electrons_eV": 1.35, "least_unscreened_plasma_energy_over_polarisations_eV": 0.96, "polarisation_of_plasmon_and_onset": "across c", "lowest_plasmon_eV": 10.99, "interband_onset_eV": null, "reflectance_percent": {"450 nm": 50, "550 nm": 52, "633 nm": 52, "650 nm": 52}, "permittivity_at_633_nm": {"ε1": -0.27, "ε2": 17}, "interband_ε2": {"0.5 eV": 41, "0.75 eV": 40, "1 eV": 28, "1.25 eV": 23, "1.5 eV": 21, "2 eV": 17, "3 eV": 7.8, "5 eV": 4.7}, "plasmonic_quality_−ε1/ε2_at_633_nm": 0.02, "colour_CIELAB": {"L*": 78, "a*": -1, "b*": 2, "C*": 2}, "sunlight_absorbed_by_an_opaque_piece_percent": 47, "daylight_through_a_10_nm_film_percent": 29, "width_of_hyperbolic_range_eV": 0.0, "absorption_of_a_small_sphere_in_water_um2_per_um3": {"400 to 700 nm": 23, "700 to 1350 nm": 6.1}, "mean_interband_ε2_from_800_to_2500_nm": 30}, "structure": {"cell": {"a": 8.252, "c": 32.943}, "sites": [["La", "8f", 0, 0, 0.1531], ["La", "16l", 0.1695, 0.6695, 0.2029], ["La", "16l", 0.1713, 0.6713, 0.0714], ["Al", "4a", 0, 0, 0.25], ["Al", "16l", 0.1181, 0.6181, 0.3655], ["Br", "8f", 0, 0, 0.0558], ["Br", "8h", 0.3578, 0.8578, 0]], "relaxed_in": "r²SCAN+rVV10", "starting_structure": "a measured one from the Crystallography Open Database"}, "ground_state": {"method": "r²SCAN+rVV10", "program": "dft", "energy_above_hull_meV_per_atom": 0, "magnetic_order": "ferrimagnetic", "kind_of_order_is_decided_in_this_method": false}, "notes_on_the_results": {"notes": ["The free electrons' plasma energy is 1.35 eV (1.5 across c and 1.0 along c). The plasmon is given for light polarised across c, where the crystal conducts best. That polarisation's ε₁ first rises through zero at 1.07 eV, but with an ε₂ of 29 that is too damped to count as a plasmon. The lowest zero that is sharp, or has little loss, is the plasmon at 10.99 eV.", "Up to 8 eV, the mean ε₂ of the transitions between bands has a local peak of 5.9 at 6.2 eV. For light polarised across c, the ε₂ of the transitions between bands is already over 1 at 0.3 eV, the lowest energy that is looked at, so no onset is given. A clear window, in which it stays under 1 just above the plasmon, is looked for only where the plasmon lies under 5 eV.", "At 633 nm, by axis, ε is −2.0 + 17i across c and 3.3 + 18i along c. Depending on the polarisation, it reflects 54% across c and 49% along c, a contrast of 4 points by the unrounded values.", "The absorption of a small sphere of it in water has no strong, clear peak between 0.5 and 5 eV, but rises to 54 μm² per μm³ by 5 eV. The sphere's plasmon needs ε₁ near −3.5 and a small ε₂.", "From 1.16 eV to 2.17 eV, ε₁ is negative for one polarisation and positive for another, and that is the widest of several such stretches. But to count as hyperbolic it has to be larger in size than ε₂ in both, and no such range is 0.05 eV wide. Within that stretch it comes nearest at 2.02 eV, where ε is −2.7 + 17i across c and 3.0 + 18i along c.", "The remaining notes are on the crystal's structure and ground state.", "DFT often gives a metal weak moments that the real one lacks, so this one's may not be real."]}, "run_times": {"this_property": ["r²SCAN+rVV10 single point with independent-particle optics (38 atoms, 72 k-points, 695 bands, k·p interpolation between the k-points, spin-polarised): 8.8 min on 16 vCPUs (AMD EPYC)."]}}